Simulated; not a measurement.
{"formula": "SrCa2VF8", "space_group": "P2/m", "property": "band gap and magnetic moments under pressure", "method": {"name": "r²SCAN+U (U = 1 eV on V), from cells of slightly less and more volume with the shape and atoms relaxed, at 0 K", "program": "dft", "known_error": "In our tests of r²SCAN on nine mostly stiff crystals without moments, the gap's dE/d ln V was on average 1.0 eV from the measured one and its dE/dP 7 meV per GPa, though a soft crystal's error per GPa can be many times that, and those tests say nothing of a magnet's slopes."}, "notes": ["The remaining notes are on the crystal's structure and ground state.", "In our tests on five chlorides and bromides, the gap in r²SCAN with a U was up to 1.5 eV too narrow. We have tested no fluoride, whose gap may be several eV too narrow.", "r²SCAN+U can choose the wrong magnetic order, or give one to a crystal that really has none."], "caution": "Some of these results are doubtful; see the notes after them.", "values": {"gap_slope_with_pressure_meV_per_GPa": -3.8, "gap_slope_with_log_volume_eV": 0.31, "least_direct_gap_slope_with_log_volume_eV": 0.2, "log_moment_slope_with_log_volume": 0.03, "hydrostatic_bulk_modulus_GPa": 82.0}, "structure": {"cell": {"a": 4.028, "b": 7.521, "c": 5.43, "beta": 93.95}, "sites": [["Sr", "1a", 0, 0, 0], ["Ca", "2l", 0.5, 0.2627, 0.5], ["V", "1b", 0, 0.5, 0], ["F", "2m", 0.4947, 0, 0.7372], ["F", "2n", 0.4384, 0.5, 0.2399], ["F", "4o", 0.0368, 0.2738, 0.7506]], "relaxed_in": "r²SCAN+U (U = 1 eV on V)", "starting_structure": "a calculated one from the Alexandria database"}, "ground_state": {"method": "r²SCAN+U", "program": "dft", "energy_above_hull_meV_per_atom": 63, "band_gap_eV": 2.56, "magnetic_order": "ferromagnetic", "kind_of_order_is_decided_in_this_method": false}, "notes_on_the_results": {"notes": ["With 2% less and more volume (steps of 0.02 in ln V), and the shape and atoms relaxed, in the same magnetic order, the pressure changes by +1.73 and −1.55 GPa, which is a bulk modulus of 82.0 GPa. Each 1% of volume changes a by 0.46%, b by 0.25% and c by 0.29%, and the angles too.", "The r²SCAN+U gap changes by −7 meV when squeezed and by +6 meV when stretched, so dE/d ln V is 0.31 eV and dE/dP is −3.8 meV per GPa.", "The least direct gap changes by −4 meV when squeezed and by +4 meV when stretched, so its dE/d ln V is 0.20 eV and its dE/dP is −2.4 meV per GPa.", "The integral of the spin density's size, which is 0.26 μB per atom, changes by −0.05% when squeezed and by +0.05% when stretched, so d ln m/d ln V is 0.03. The net moment doesn't change.", "A slope of under 1 eV in the volume is within the method's error, so even its sign is unsure.", "The remaining notes are on the crystal's structure and ground state.", "The magnetic order is undecided, since the lowest states are too close to rank with confidence.", "The gap depends on the order: in r²SCAN+U and on the same k-points, another state, with opposed spins and no net moment, has a gap that is 0.30 eV wider."]}, "run_times": {"this_property": ["r²SCAN+U relaxation in a fixed cell, 9 runs (12 atoms, 240 k-points, spin-polarised): from 19 s (3 steps) to 27 s (4 steps) on 16 vCPUs (AMD EPYC), summing to 3.5 min.", "r²SCAN+U single point with band energies, 3 runs (12 atoms, 240 k-points, bands at 76 k-points, spin-polarised): 14 to 18 s each on 16 vCPUs (AMD EPYC), summing to 50 s.", "Together these used 70 vCPU-minutes."]}}